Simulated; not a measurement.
{"formula": "CaCl2·6H2O", "space_group": "P321", "property": "infrared spectrum", "method": {"name": "r²SCAN+rVV10, from the harmonic vibrations at Γ and the Born charges, with the response to a field in r²SCAN", "program": "dft", "known_error": "In our tests of r²SCAN on 200 measured infrared and Raman lines of 41 crystals, half of the frequencies were within 1.6% and nine in ten within 7%, soft ones worst, but no intensity was compared with a measurement."}, "notes": ["By symmetry, the optical modes are 9A1, seen in Raman spectra alone; 11A2, seen in infrared spectra alone; and 20E, seen in both Raman and infrared spectra.", "Only a few kinds of bond are examined in naming a mode's motion, so it may also stretch others.", "The lines are at their harmonic, transverse frequencies. Stability away from Γ wasn't calculated. Intensities are areas, averaged over directions and for a mole of the formula as it's written. A relative one has the largest as 100, and is null where symmetry forbids the line. Brackets give the direction of the field that is absorbed. Only the main shares of the kinetic energy are given.", "Harmonic stretches of bonds to H lie several per cent above the real ones.", "The remaining notes are on the crystal's structure and ground state.", "The gap in r²SCAN+rVV10 is typically 20 to 30% too narrow, by our tests."], "values": {"infrared_active_lines": 31, "strongest_line_cm-1": 3526, "its_intensity_km_per_mol": 5050, "total_intensity_km_per_mol": 16557, "highest_polar_longitudinal_frequency_cm-1": 3668, "lines": [{"frequency_cm-1": 93, "symmetry": "A2 (∥ c)", "relative_intensity": 1, "raman_active": false, "kinetic_energy": "Cl 55%, O 25%, Ca 17%"}, {"frequency_cm-1": 98, "symmetry": "A1", "relative_intensity": null, "raman_active": true, "kinetic_energy": "Cl 99%"}, {"frequency_cm-1": 111, "symmetry": "E (⊥ c)", "relative_intensity": 0, "raman_active": true, "kinetic_energy": "Cl 63%, O 30%"}, {"frequency_cm-1": 124, "symmetry": "A2 (∥ c)", "relative_intensity": 3, "raman_active": false, "kinetic_energy": "O 80%", "motion": "shifts H₂O groups"}, {"frequency_cm-1": 133, "symmetry": "E (⊥ c)", "relative_intensity": 3, "raman_active": true, "kinetic_energy": "O 61%, Cl 20%", "motion": "shifts H₂O groups"}, {"frequency_cm-1": 147, "symmetry": "E (⊥ c)", "relative_intensity": 2, "raman_active": true, "kinetic_energy": "O 41%, Cl 33%, Ca 22%"}, {"frequency_cm-1": 185, "symmetry": "E (⊥ c)", "relative_intensity": 0, "raman_active": true, "kinetic_energy": "O 84%", "motion": "shifts H₂O groups"}, {"frequency_cm-1": 194, "symmetry": "A2 (∥ c)", "relative_intensity": 0, "raman_active": false, "kinetic_energy": "O 60%, Ca 22%", "motion": "shifts H₂O groups"}, {"frequency_cm-1": 213, "symmetry": "E (⊥ c)", "relative_intensity": 2, "raman_active": true, "kinetic_energy": "O 76%", "motion": "shifts H₂O groups"}, {"frequency_cm-1": 229, "symmetry": "A2 (∥ c)", "relative_intensity": 0, "raman_active": false, "kinetic_energy": "O 61%, Ca 31%", "motion": "shifts H₂O groups"}, {"frequency_cm-1": 245, "symmetry": "E (⊥ c)", "relative_intensity": 0, "raman_active": true, "kinetic_energy": "O 66%, Cl 20%", "motion": "shifts H₂O groups"}, {"frequency_cm-1": 250, "symmetry": "A1", "relative_intensity": null, "raman_active": true, "kinetic_energy": "O 88%", "motion": "shifts H₂O groups"}, {"frequency_cm-1": 267, "symmetry": "E (⊥ c)", "relative_intensity": 0, "raman_active": true, "kinetic_energy": "O 63%, H 16%", "motion": "shifts H₂O groups"}, {"frequency_cm-1": 271, "symmetry": "A2 (∥ c)", "relative_intensity": 2, "raman_active": false, "kinetic_energy": "O 82%, H 16%", "motion": "shifts H₂O groups"}, {"frequency_cm-1": 290, "symmetry": "A1", "relative_intensity": null, "raman_active": true, "kinetic_energy": "O 89%", "motion": "shifts H₂O groups"}, {"frequency_cm-1": 319, "symmetry": "E (⊥ c)", "relative_intensity": 0, "raman_active": true, "kinetic_energy": "O 67%, Ca 21%", "motion": "shifts H₂O groups"}, {"frequency_cm-1": 411, "symmetry": "E (⊥ c)", "relative_intensity": 4, "raman_active": true, "kinetic_energy": "H 97%", "motion": "turns H₂O groups"}, {"frequency_cm-1": 426, "symmetry": "A2 (∥ c)", "relative_intensity": 1, "raman_active": false, "kinetic_energy": "H 84%, O 15%", "motion": "turns H₂O groups"}, {"frequency_cm-1": 441, "symmetry": "E (⊥ c)", "relative_intensity": 0, "raman_active": true, "kinetic_energy": "H 93%", "motion": "turns H₂O groups"}, {"frequency_cm-1": 454, "symmetry": "A2 (∥ c)", "relative_intensity": 33, "raman_active": false, "kinetic_energy": "H 93%", "motion": "turns H₂O groups"}, {"frequency_cm-1": 462, "symmetry": "A1", "relative_intensity": null, "raman_active": true, "kinetic_energy": "H 99%", "motion": "turns H₂O groups"}, {"frequency_cm-1": 530, "symmetry": "E (⊥ c)", "relative_intensity": 0, "raman_active": true, "kinetic_energy": "H 89%", "motion": "turns H₂O groups"}, {"frequency_cm-1": 563, "symmetry": "A2 (∥ c)", "relative_intensity": 3, "raman_active": false, "kinetic_energy": "H 94%", "motion": "turns H₂O groups"}, {"frequency_cm-1": 578, "symmetry": "E (⊥ c)", "relative_intensity": 10, "raman_active": true, "kinetic_energy": "H 91%", "motion": "turns H₂O groups"}, {"frequency_cm-1": 706, "symmetry": "E (⊥ c)", "relative_intensity": 6, "raman_active": true, "kinetic_energy": "H 99%", "motion": "turns H₂O groups"}, {"frequency_cm-1": 711, "symmetry": "A1", "relative_intensity": null, "raman_active": true, "kinetic_energy": "H 100%", "motion": "turns H₂O groups"}, {"frequency_cm-1": 723, "symmetry": "E (⊥ c)", "relative_intensity": 1, "raman_active": true, "kinetic_energy": "H 95%", "motion": "turns H₂O groups"}, {"frequency_cm-1": 734, "symmetry": "A2 (∥ c)", "relative_intensity": 4, "raman_active": false, "kinetic_energy": "H 96%", "motion": "turns H₂O groups"}, {"frequency_cm-1": 1612, "symmetry": "A1", "relative_intensity": null, "raman_active": true, "kinetic_energy": "H 93%", "motion": "bends H₂O groups"}, {"frequency_cm-1": 1616, "symmetry": "E (⊥ c)", "relative_intensity": 11, "raman_active": true, "kinetic_energy": "H 93%", "motion": "bends H₂O groups"}, {"frequency_cm-1": 1653, "symmetry": "A1", "relative_intensity": null, "raman_active": true, "kinetic_energy": "H 94%", "motion": "bends H₂O groups"}, {"frequency_cm-1": 1656, "symmetry": "E (⊥ c)", "relative_intensity": 0, "raman_active": true, "kinetic_energy": "H 93%", "motion": "bends H₂O groups"}, {"frequency_cm-1": 3506, "symmetry": "A1", "relative_intensity": null, "raman_active": true, "kinetic_energy": "H 96%", "motion": "stretches O–H symmetrically"}, {"frequency_cm-1": 3508, "symmetry": "E (⊥ c)", "relative_intensity": 13, "raman_active": true, "kinetic_energy": "H 96%", "motion": "stretches O–H symmetrically"}, {"frequency_cm-1": 3526, "symmetry": "E (⊥ c)", "relative_intensity": 100, "raman_active": true, "kinetic_energy": "H 96%", "motion": "stretches O–H symmetrically"}, {"frequency_cm-1": 3541, "symmetry": "E (⊥ c)", "relative_intensity": 48, "raman_active": true, "kinetic_energy": "H 93%", "motion": "stretches O–H antisymmetrically"}, {"frequency_cm-1": 3543, "symmetry": "A2 (∥ c)", "relative_intensity": 14, "raman_active": false, "kinetic_energy": "H 92%", "motion": "stretches O–H antisymmetrically"}, {"frequency_cm-1": 3566, "symmetry": "E (⊥ c)", "relative_intensity": 49, "raman_active": true, "kinetic_energy": "H 92%", "motion": "stretches O–H antisymmetrically"}, {"frequency_cm-1": 3576, "symmetry": "A1", "relative_intensity": null, "raman_active": true, "kinetic_energy": "H 96%", "motion": "stretches O–H symmetrically"}, {"frequency_cm-1": 3657, "symmetry": "A2 (∥ c)", "relative_intensity": 14, "raman_active": false, "kinetic_energy": "H 93%", "motion": "stretches O–H antisymmetrically"}]}, "structure": {"cell": {"a": 7.796, "c": 3.835}, "sites": [["Ca", "1a", 0, 0, 0], ["O", "3e", 0.3126, 0, 0], ["O", "3f", 0.7867, 0, 0.5], ["H", "6g", 0.0997, 0.4374, 0.8975], ["H", "6g", 0.1137, 0.7674, 0.4731], ["Cl", "2d", "1/3", "2/3", 0.5659]], "relaxed_in": "r²SCAN+rVV10", "starting_structure": "a measured one from the Crystallography Open Database"}, "ground_state": {"method": "r²SCAN+rVV10", "program": "dft", "energy_above_hull_meV_per_atom": 0, "magnetic_order": "none"}, "notes_on_the_results": {"notes": ["The Born charges, as means over directions and each element's atoms, are 2.41 for Ca, −1.11 for O, 0.55 for H and −1.21 for Cl. A line's dipole needn't follow from the mean Born charges, since their principal values run from 0.20 to 1.03 for H."]}, "run_times": {"this_property": ["r²SCAN+rVV10 finite-difference Γ-point phonons with their ground state (21 atoms, 45 k-points): 48 s on 16 vCPUs (AMD EPYC).", "r²SCAN DFPT permittivity and Born charges with their ground state (21 atoms, 45 k-points, further k-points of its own for the field's response): 8 s on 16 vCPUs (AMD EPYC).", "Together these used 15 vCPU-minutes."]}}